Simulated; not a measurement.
{"formula": "La12Sn5S28", "space_group": "P1", "property": "spin–orbit splittings at the band edges", "method": {"name": "r²SCAN with spin–orbit coupling", "program": "dft", "known_error": "In our tests on 11 semiconductors with no atom heavier than tellurium, r²SCAN's split-off energies were typically 5% under the measured ones (in Carrier and Wei, arXiv:cond-mat/0403409), while its gaps are usually too narrow, and its spin splittings have had only one test against measurement (Sakano et al., arXiv:1205.3005)."}, "notes": ["The bands, and so the gap, were made self-consistent with spin–orbit coupling, with no atom moved.", "Coordinates of k are in the reciprocal axes of the conventional cell.", "The remaining notes are on the crystal's structure and ground state.", "The gap in r²SCAN+rVV10 is typically 20 to 30% too narrow, by our tests."], "caution": "Some of these results are doubtful; see the notes after them.", "structure": {"cell": {"a": 10.284, "b": 11.934, "c": 11.944, "alpha": 61.2, "beta": 64.5, "gamma": 64.47}, "sites": [["La", "1a", 0, 0, 0], ["La", "1a", -0.0028, 0.4896, 0.534], ["La", "1a", 0.0794, 0.7216, 0.7184], ["La", "1a", 0.0927, 0.1871, 0.2324], ["La", "1a", 0.2083, 0.0644, 0.5941], ["La", "1a", 0.2322, 0.5702, 0.0724], ["La", "1a", 0.4959, 0.446, 0.484], ["La", "1a", 0.5151, 0.9589, 0.961], ["La", "1a", 0.6437, 0.8303, 0.3273], ["La", "1a", 0.647, 0.2986, 0.8358], ["La", "1a", 0.7197, 0.533, 0.0347], ["La", "1a", 0.731, 0.0215, 0.5525], ["Sn", "1a", 0.1959, 0.8336, 0.2814], ["Sn", "1a", 0.2015, 0.337, 0.7885], ["Sn", "1a", 0.5271, 0.759, 0.6979], ["Sn", "1a", 0.5332, 0.2557, 0.1983], ["Sn", "1a", 0.865, 0.4878, 0.3012], ["S", "1a", 0.0074, 0.4813, 0.0677], ["S", "1a", 0.0301, 0.9908, 0.5248], ["S", "1a", 0.1079, 0.327, 0.3697], ["S", "1a", 0.1316, 0.8191, 0.8628], ["S", "1a", 0.1959, 0.6435, 0.4787], ["S", "1a", 0.1975, 0.1416, 0.9793], ["S", "1a", 0.2851, 0.2994, 0.5831], ["S", "1a", 0.2955, 0.7967, 0.076], ["S", "1a", 0.3407, 0.4746, 0.7546], ["S", "1a", 0.3562, 0.9568, 0.2405], ["S", "1a", 0.3785, 0.2907, 0.0734], ["S", "1a", 0.385, 0.7939, 0.5626], ["S", "1a", 0.434, 0.9626, 0.7368], ["S", "1a", 0.436, 0.4617, 0.2371], ["S", "1a", 0.5239, 0.0708, 0.4003], ["S", "1a", 0.5385, 0.5562, 0.8833], ["S", "1a", 0.5907, 0.1773, 0.717], ["S", "1a", 0.6255, 0.6525, 0.2342], ["S", "1a", 0.7022, 0.0068, 0.0486], ["S", "1a", 0.7118, 0.496, 0.5376], ["S", "1a", 0.7599, 0.7924, 0.8346], ["S", "1a", 0.7697, 0.2979, 0.3399], ["S", "1a", 0.7729, 0.7641, 0.5417], ["S", "1a", 0.7751, 0.2675, 0.0423], ["S", "1a", 0.9511, 0.9887, 0.2701], ["S", "1a", 0.9597, 0.5002, 0.7846], ["S", "1a", 0.9627, 0.6748, 0.2574], ["S", "1a", 0.9648, 0.2072, 0.7484]], "relaxed_in": "r²SCAN+rVV10", "starting_structure": "a calculated one from the Materials Project"}, "values": {"r²SCAN_gap_without_the_coupling_eV": 1.88, "r²SCAN_gap_with_the_coupling_eV": 1.86, "valence_top_at": "Γ", "conduction_bottom_at": "zone-boundary point k = (0, 0.5, 0.5)", "valence_spin_splitting_meV": 0, "valence_spin_splitting_coefficient_α_eV_Å": 0.07, "conduction_spin_splitting_meV": 0, "conduction_spin_splitting_coefficient_α_eV_Å": "under 0.05"}, "ground_state": {"method": "r²SCAN+rVV10", "program": "dft", "energy_above_hull_meV_per_atom": 25, "magnetic_order": "none"}, "notes_on_the_results": {"notes": ["Without the coupling, the valence edge at Γ has three levels within 95 meV. With it, the second pair of levels there lies 56 meV lower than the first, and the third 149 meV lower. The closest fit to one threefold level has a split-off energy of 101 meV. That doesn't count as a value, since without the coupling another level lies only 116 meV beyond them, and may be among those pairs.", "Without the coupling, the conduction edge isn't a threefold level that lies clear of the other bands, so it gets no split-off energy.", "Spins at the valence edge: the band's two branches lie within 1 meV of each other. Near Γ they part by 2αk, with a linear coefficient α of 0.07 eV Å roughly along [0 1 1] and under 0.05 across it. The spins mix Rashba's pattern with Dresselhaus's. Their component along any one axis makes up at most 63% of their squared length, with each direction of k weighted by its splitting squared. But the spin–orbit field that splits the branches keeps less to one axis than the spins do, since they follow it more fully along some axes than along others. The field's share, which is the largest α² over the sum of α² along α's three principal axes, is 52%, and counts as the overall share. Rashba's pattern makes up 53% of the spins' squared length, with the same weights.", "Spins at the conduction edge: the band's two branches lie within 1 meV of each other. Near the zone-boundary point k = (0, 0.5, 0.5) they have no splitting that is linear in k, or one with a coefficient under 0.05 eV Å. The fit gives about 0.021, which is too small to be resolved here."]}, "run_times": {"this_property": ["r²SCAN single point, 2 runs (45 atoms): 96 s (12 k-points) and 3.6 min (48 k-points) on 4 vCPUs (Intel Xeon).", "r²SCAN single point with band energies (45 atoms, 12 k-points, bands at 48 k-points): 72 s on 16 vCPUs (AMD EPYC).", "r²SCAN single point with band energies (45 atoms, 12 k-points, bands at 14 k-points): 80 s on 4 vCPUs (AMD EPYC 9R45).", "r²SCAN+SOC single point with band energies (45 atoms, 12 k-points, with a search for the band edges over many further k-points): 13 min on 16 vCPUs (AMD EPYC).", "Together these used 4.2 vCPU-hours."]}}